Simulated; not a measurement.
{"formula": "Bi12GeO20", "space_group": "I23", "property": "an insulator's band gap by Slater's half-occupation idea, a semilocal stand-in for GW", "method": {"name": "the DFT-1/2 method, starting from the crystal as relaxed in r²SCAN", "program": "VASP 6.6.1; Quantum ESPRESSO 7.5 for the free atoms' tabulated potentials", "run_in": "PBEsol-1/2", "in_general": "Ferreira, Marques and Teles's method (2008) adds to PBEsol the change in an atom's potential on losing half an electron, cut off to give the widest gap. It is self-consistent, without spin–orbit coupling. Against Tran and Blaha's measured gaps (2017), ours average 0.3 eV too wide for 32 semiconductors (at worst 1.0), and too narrow for five wide-gap oxides (0.5), seven wide-gap halides (1.0), and copper(I) oxide and halides (0.9). Quantum ESPRESSO's atomic code gives that change in the potential, and VASP the levels. Our own scripts trim the change, add it to the PAW data, choose the shells and radii, and find the band edges.", "caveats": ["Its base functional and its rule for d shells were kept here partly because the alternatives overshot measured gaps further, and this crystal may have been among those compared."]}, "values": {"band_gap_in_PBEsol-1/2_in_eV": 4.21, "excess_of_the_least_direct_gap_over_the_band_gap_in_PBEsol-1/2_in_eV": 0.27}, "structure": {"cell": {"a": 10.191}, "sites": [["Bi", "24f", 0.0165, 0.1762, 0.6813], ["Ge", "2a", 0, 0, 0], ["O", "8c", 0.1003, 0.1003, 0.1003], ["O", "8c", 0.3049, 0.3049, 0.3049], ["O", "24f", 0.0127, 0.3663, 0.2515]], "relaxed_in": "r²SCAN", "starting_structure": "a measured one from the Crystallography Open Database"}, "notes_on_the_results": {"notes": ["Band gap in PBEsol-1/2, by VASP, on the structure that r²SCAN gave: 4.21 eV, indirect, from Γ to H. The least direct gap is 4.48 eV, at a point near k = (0.6, 0, 0). Here k is in the reciprocal axes of the conventional cell.", "In plain PBEsol, the valence top's projection on the atoms' orbitals is 77% O p and 16% Bi s. Bi 6s held at least a quarter of the top at a later stage, once another shell had been corrected. Half an electron was taken from each of O 2p and Bi 6s.", "The radii were scanned on a coarser k-mesh, where plain PBEsol gives a gap of 2.44 eV. Each shell was scanned with the other kept shells corrected. With O 2p's potential cut off at 1.27, 1.49 and 1.74 Å, the gap is 4.06, 4.21 and 4.05 eV, against 2.45 without it, so 1.48 Å was taken, at the peak of a curve through those. With Bi 6s's potential cut off at 0.89, 1.05 and 1.22 Å, the gap is 4.20, 4.21 and 4.20 eV, against 4.14 without it, so 1.04 Å was taken, at the peak of a curve through those.", "With the correction, the projection is 67% O p and 24% Bi s at the valence top, and 57% Bi p, 17% Bi s and 10% O s at the conduction bottom. Spin–orbit coupling, which is left out, would lower a bottom of Bi p and narrow the gap.", "Band gap in r²SCAN itself, by our DFT code in the ground state: 2.94 eV, indirect, from Γ to H."]}, "run_times": {"this_calculation": ["VASP, PBEsol-1/2 ground state and band-edge search, with the coarser runs that choose the correction (33 atoms, 3×3×3 k-mesh): 52 min on 16 vCPUs (AMD EPYC)."]}}